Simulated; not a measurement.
{"formula": "Na4HgP2", "space_group": "R-3m", "property": "point defect", "of": {"defect": "P vacancy"}, "method": {"name": "DD-RSH-CAM supercell at one k-point, with the atoms held where r²SCAN+rVV10 left them after a search in PBEsol, and corrected for its size", "program": "VASP 6.6.1, with our DFT code for the band gap and the permittivities, our DFT code for the step to the valence-band top, and pydefect 0.10.1 for the correction", "known_error": "Seven anion vacancies' levels were 0.2 eV from measured ones on average. Any check of this hybrid's levels against measurement, here or in the notes, used r²SCAN's step from the supercell's highest filled level to the valence-band top. None was repeated with the hybrid's own step, which is used here. That step is calculated in our DFT code, and is taken to be the same in VASP."}, "notes": ["Charges from +3 to −1 were calculated, in a supercell of 56 atoms whose images lie 9.9 Å apart. There, at one mean-value k-point, away from Γ, VASP relaxed 13 defect structures with PBEsol, and then, with r²SCAN+rVV10, the best at each charge that the defect held. A relaxation stops, often at its first step in the second functional, once it is predicted to gain under 4 meV more in the first or 8 meV in the second, and that gain is counted. One that runs out of steps may have up to 50 meV left. The size correction (after Kumagai and Oba) uses a static permittivity of 6.9 to 11.9 by axis.", "Each charge's spin was chosen at a k-point that splits degenerate levels, and in PBEsol unless another came close there, so a higher one may be the true one.", "The remaining notes are on the crystal's structure and ground state.", "Without spin–orbit coupling, a narrow gap in r²SCAN+rVV10 of a compound of Sb, Te, Hg or Tl can be too wide as well as too narrow."], "caution": "Some of these results are doubtful; see the notes after them.", "values": {"host_band_gap_eV": 2.11, "stable_charges": [1, 0, -1], "transition_levels": [{"charges": "+1/0", "above_valence_band_eV": 1.58, "below_conduction_band_eV": 0.54}, {"charges": "0/-1", "above_valence_band_eV": 2.04, "below_conduction_band_eV": 0.07}]}, "structure": {"cell": {"a": 4.949, "c": 25.442}, "sites": [["Na", "6c", 0, 0, 0.2066], ["Na", "6c", 0, 0, 0.4019], ["Hg", "3a", 0, 0, 0], ["P", "6c", 0, 0, 0.0937]], "relaxed_in": "r²SCAN+rVV10", "starting_structure": "a measured one from the Crystallography Open Database"}, "ground_state": {"method": "r²SCAN+rVV10", "program": "our DFT code", "energy_above_hull_meV_per_atom": 0, "magnetic_order": "none"}, "notes_on_the_results": {"notes": ["VASP then ran DD-RSH-CAM on three of the defect's structures and on the perfect cell, with the atoms held. Those are the states that were stable in r²SCAN or might become so, and the hybrid hasn't tested any other charge. The valence-band top is the perfect cell's highest level, moved by DD-RSH-CAM's own step from its k-point to the true top, and the gap of 2.1 eV is DD-RSH-CAM's by our DFT code. These values leave out spin–orbit coupling, which narrows the ground state's gap by 0.06 eV. The step from the perfect cell's highest filled level to the valence-band top is 0.18 eV, by two DD-RSH-CAM runs in our DFT code on r²SCAN+rVV10's structures: the perfect supercell at its one k-point, and the crystal's own cell on a k-mesh. Having only one k-point shifts that level, usually downwards through the exact exchange, and counting the step from it cancels that error. DD-RSH-CAM's share of exact exchange falls from 100% at short range to 19% at long range, which is the inverse of the crystal's electronic permittivity, and is half way between at 0.5 Å.", "As the Fermi level rises through the gap, the defect's charge goes from +1 to 0, then −1. (+1/0) lies 1.58 eV above the valence-band top and 0.54 eV below the conduction-band bottom. (0/−1) lies 2.04 eV above the valence-band top and 0.07 eV below the conduction-band bottom.", "Counting from the valence-band top, the study from r²SCAN+rVV10's energies, in HSE06's gap of 1.6 eV, has (+1/0) at 1.25 eV. That puts (+1/0) 0.33 eV below HSE06's conduction-band bottom.", "At a charge of +1, its nearest Hg (at first 2.38 Å away) moves about 0.4 Å inwards, and its nearest Na (at first 2.87 Å away) moves about 0.25 Å outwards. At a charge of 0, with one unpaired electron and 44% of the atoms' spin on one Hg, one Na and one P, its nearest Hg (at first 2.38 Å away) moves about 0.4 Å inwards, and its nearest Na (at first 2.87 Å away) moves about 0.2 Å outwards. At a charge of −1, with two unpaired electrons and 31% of the atoms' spin on one Hg and one P, its nearest Hg (at first 2.38 Å away) moves about 0.35 Å inwards, and its nearest Na (at first 2.87 Å away) moves about 0.15 Å outwards.", "The level (0/−1) lies so near the conduction-band bottom that the charge −1 may not be stable."]}, "run_times": {"this_property": ["Our DFT code, r²SCAN DFPT permittivity and Born charges with their ground state (7 atoms, 196 k-points, further k-points of its own for the field's response): 16 s on 16 vCPUs (AMD EPYC).", "Our DFT code, RPA@r²SCAN dielectric matrix at one q-point with its ground state (7 atoms, 4 k-points, 751 empty bands, 150 eV screening cutoff): 17 s on 16 vCPUs (Intel Xeon).", "Our DFT code, DD-RSH-CAM single point (7 atoms, 108 k-points): 37 s on 16 vCPUs (Intel Xeon).", "Our DFT code, DD-RSH-CAM's screened stand-in single point with band energies (7 atoms, 108 k-points, bands at 3 k-points): 26 s on 16 vCPUs (AMD EPYC).", "Our DFT code, r²SCAN single point, 2 runs (7 atoms): 5 s (50 k-points) and 8 s (256 k-points) on 4 vCPUs (AMD EPYC).", "Our DFT code, r²SCAN single point with band energies, 4 runs (7 atoms, 50 k-points): from 6 s (bands at 19 k-points) to 8 s (bands at 56 k-points) on 4 vCPUs (AMD EPYC), summing to 28 s.", "Our DFT code, HSE06 single point with band energies (7 atoms, 108 k-points, bands at 3 k-points): 36 s on 16 vCPUs (Intel Xeon).", "Our DFT code, r²SCAN single point with band energies (7 atoms, 108 k-points, bands at 4 k-points): 7 s on 4 vCPUs (Intel Xeon).", "Our DFT code, r²SCAN DFPT Γ-point phonons, permittivity and Born charges with their ground state (7 atoms, 108 k-points, further k-points of its own for the field's response): 50 s on 16 vCPUs (Intel Xeon).", "pydefect, finite-size charge corrections, 14 runs: 2 to 5 s each on 4 vCPUs, summing to 42 s.", "Our DFT code, DD-RSH-CAM single point of the perfect supercell for the step to the valence-band top (56 atoms, 1 k-point): 11 s on 16 vCPUs (Intel Xeon).", "Our DFT code, DD-RSH-CAM single point with band edges for the step to the valence-band top (7 atoms, 108 k-points): 21 s on 16 vCPUs (Intel Xeon).", "Its runs, timed or not, include those on the perfect crystal, and the semilocal search for the defect's structures."]}}